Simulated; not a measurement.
{"formula": "Rb3Ru2Br9", "space_group": "P6_3/mmc", "property": "relaxed structure and formation energy", "method": {"name": "r²SCAN+rVV10", "program": "dft"}, "notes": ["A learned potential took the relaxation's first steps, and DFT finished it. No distortion of lower symmetry was looked for, except any that an order of spins or orbitals brings, so the crystal may be unstable against one.", "The hull is built from a list of measured and predicted phases of these elements, in the same method. Most of those were relaxed by a learned potential and then loosely by DFT, which in a few left the potential's cell as it was.", "In our tests the cohesive energies of 22 transition metals missed by 0.4 eV per atom on average, and a compound carries its elements' errors in proportion.", "A label such as Rb1 counts that element's sites, in the structure's order.", "The formation energy is relative to bcc Rb, hcp Ru and solid Br₂.", "Our list of phases has no other structure of this formula, so none was compared."], "caution": "Some of these results are doubtful; see the notes after them.", "values": {"formation_energy_eV_per_atom": -1.126, "energy_above_hull_meV_per_atom": 0, "cohesive_energy_eV_per_atom": 3.21, "band_gap_eV": 0.44, "gap_is_direct": false, "least_direct_gap_eV": 0.59, "density_g_per_cm3": 4.71, "volume_Å3_per_atom": 29.67, "magnetic_order": "none", "dimensions_of_bonding": 3, "is_polar": false, "nearest_neighbours_Å": {"Ru–Br": 2.5, "Rb–Br": 3.52}, "neighbours": {"Rb1": "12 Br (6 at 3.57 and 6 at 3.67 Å) [RbBr₁₂ anticuboctahedron]", "Rb2": "12 Br (3 at 3.52, 6 at 3.69 and 3 at 3.85 Å) [RbBr₁₂ cuboctahedron]", "Ru": "6 Br (3 at 2.50 and 3 at 2.52 Å) and 1 Ru at 2.70 Å [RuBr₆ octahedron]", "Br1": "2 Ru at 2.52 Å (65° apart) and 4 Rb (2 at 3.67 and 2 at 3.85 Å)", "Br2": "1 Ru at 2.50 Å and 4 Rb (1 at 3.52, 1 at 3.57 and 2 at 3.69 Å)"}, "lowest_mixture_of_other_formulas": [{"formula": "Rb2RuBr6", "space_group": "I4/mmm", "share_of_atoms": 0.964, "formation_energy_eV_per_atom": -1.167, "structure_is_from": "Alexandria"}, {"formula": "Ru", "share_of_atoms": 0.036}], "energy_above_that_mixture_meV_per_atom": 0}, "structure": {"cell": {"a": 7.338, "c": 17.814}, "sites": [["Rb", "2b", 0, 0, 0.25], ["Rb", "4f", "1/3", "2/3", 0.069], ["Ru", "4f", "1/3", "2/3", 0.6741], ["Br", "6h", 0.4995, -0.001, 0.25], ["Br", "12k", 0.1736, 0.3472, 0.5922]], "relaxed_in": "r²SCAN+rVV10", "before_relaxation": {"source": "a guess, made by putting other elements into another crystal's structure, and relaxing or resizing it with learned potentials", "space_group": "P6_3/mmc", "cell": {"a": 7.418, "c": 18.21}, "sites": [["Rb", "2b", 0, 0, 0.25], ["Rb", "4f", "1/3", "2/3", 0.0687], ["Ru", "4f", "1/3", "2/3", 0.6723], ["Br", "6h", 0.5036, 0.0072, 0.25], ["Br", "12k", 0.1747, 0.3494, 0.5931]]}}, "notes_on_the_results": {"notes": ["With a gap as narrow as this crystal's, r²SCAN+rVV10 can put the wrong valley lowest, as it does in Ge.", "Through its 6 Br, Ru shares a face with 1 Ru. That count leaves out Rb.", "The relaxed crystal is itself among the listed phases, one built by analogy with a form of Rb₃Os₂Br₉.", "No lower state came from starting with parallel or opposed spins. The first, coarse run had moments, which died in the relaxation.", "The band gap is indirect, from M to Γ. The least direct gap lies at a point near k = (0.25, 0, 0). Here k is in the reciprocal axes of the conventional cell.", "In r²SCAN+rVV10, a gap as narrow as this crystal's is often half the real one, or less."], "on_the_method": {"known_error": "On compounds with a large volume per atom in our tests, it missed measured formation enthalpies by 0.06 eV per atom and volumes by 1.7% on average. Its competing phases and elements may have used any of our builds. Put on one zero, their energies agreed within 0.13 meV per atom in nine of ten, but about one magnetic run in fifty ended in another state."}}, "run_times": {"relaxation_and_ground_state": ["The learned potential PET-MAD, first guess at the structure, which DFT may not use (28 atoms): 13 s on 4 vCPUs (AMD EPYC).", "r²SCAN+rVV10 single point, 4 runs (28 atoms): from 13 s (75 k-points) to 26 s (144 k-points) on 16 vCPUs (Intel Xeon), summing to 74 s.", "r²SCAN+rVV10 single point (28 atoms, 32 k-points, light settings): 27 s on 4 vCPUs (Intel Xeon).", "r²SCAN+rVV10 relaxation, 2 runs (28 atoms, 50 k-points, spin-polarised, 6 steps): 47 to 53 s each on 16 vCPUs (Intel Xeon).", "r²SCAN+rVV10 single point with band energies, 2 runs (28 atoms, 50 k-points): 21 s (bands at 18 k-points) and 33 s (bands at 39 k-points) on 16 vCPUs (Intel Xeon).", "Together these used 63 vCPU-minutes."]}}